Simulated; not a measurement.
{"material": "amorphous In₅₃Ga₂₁Zn₁₆Sn₁₀ oxide", "nominal_atomic_percent": {"Ga": 8.5, "In": 21.46, "O": 59.51, "Sn": 4.05, "Zn": 6.48}, "how_its_cells_were_made": "The learned potential PET-MAD-S 1.6 cooled 6 melts of about 100 atoms (starting temperature 3000 to 3600 K) at 66 to 200 K/ps, with its pressure corrected to DFT's, to 45% of their starting temperature, and then to 300 K in a few ps. VASP, in r²SCAN+rVV10 without spin, then relaxed each glass's atoms and volume at 0 K. Springs kept the hot anions from pairing. So fast a quench leaves more disorder than a real glass has, and the composition may really crystallise or unmix.", "cells": 6, "density": {"method": "The volume that VASP's r²SCAN+rVV10 gave after the learned potential's quench.", "known_error": "It was 4% from the measured density (root mean square) in 45 oxide glasses and dense films.", "g_per_cm3": 6.41}, "thermal_conductivity": {"method": "Calculated by the harmonic theory of Allen and Feldman, in r²SCAN+rVV10 without spin, by our plane-wave PAW DFT code. That relaxed each cell's atoms again at its volume, to 0.003 eV/Å, and found its force constants by perturbation theory, at 500 eV and Γ. They were interpolated to 4×4×4 wavevectors, with the long-ranged forces of the Born charges. A mode's diffusivity sums its couplings to the others by the heat flux, and we gave that sum's delta function a Gaussian's standard deviation of 0.99 to 1 meV, which is four spacings of the lower half of the modes. The modes have Bose–Einstein statistics, and the structure is frozen at every temperature. Anharmonicity, the long free paths of sound waves, any electrons' heat and a film's interfaces are left out.", "known_error": "It usually reads low, and it failed its check on films. For about 55 bulk oxide glasses at room temperature, it gave a median 0.8 of the measured value, and 0.65 to 1.1 for eight in ten. About a quarter of those were measured as diffusivities, which we multiplied by our own heat capacities. For 19 oxide and nitride films the median was 0.8 too, but that range was 0.5 to 1.6, and it predicted the changes between one laboratory's films no better than assuming none. In–Zn and In–Ga–Zn oxides read 0.45 to 0.75, and no oxide of Hf or Zr could be checked. Other temperatures are nearly unchecked, and the cold values can be much lower still, as Si₃N₄'s was at 100 K.", "numerical_tests": "In tests on three to fourteen oxide cells each, other k-points, a higher cutoff or HSE06 moved the value at 300 K by under 2%. Twice the atoms moved Al₂O₃'s by 2%, and SiO₂'s by −1 ± 8%. VASP's force constants, with our own sum, agreed within 3% in two cells.", "cautions": ["Some of these results are doubtful; see the notes after them."], "at_300_k_w_per_m_k": 0.804, "its_standard_error_over_the_cells": 0.01, "by_cell_at_300_k_w_per_m_k": {"1": 0.787, "2": 0.797, "3": 0.807, "4": 0.818, "5": 0.754, "6": 0.861}, "thermal_diffusivity_at_300_k_mm2_per_s": 0.316, "by_temperature_w_per_m_k": {"100 K": 0.455, "150 K": 0.596, "200 K": 0.693, "250 K": 0.759, "300 K": 0.804, "400 K": 0.858, "500 K": 0.888, "600 K": 0.905}, "notes_on_the_results": {"cautions": ["In cell 6, the Bragg reflections are near or over our limit for a glass, so there may be some crystalline order."]}}, "minimum_thermal_conductivity": {"method": "Cahill and Pohl's formula, for comparison, with the speeds of sound from Voigt's averages of VASP's r²SCAN+rVV10 elastic constants. For those a learned potential proposed how the ions follow a strain.", "known_error": "For about 75 oxides and nitrides, the value at 300 K was a median 1.0 times the measured one, and 0.7 to 1.6 for eight in ten. Such cells' Young's moduli average about a fifth under the measured ones, so the speeds are probably a tenth low.", "longitudinal_and_transverse_speeds_km_per_s": [5.11, 2.59], "at_300_k_w_per_m_k": 0.94, "at_high_temperature_w_per_m_k": 1.1}, "thermodynamics": {"method": "Our harmonic sums over the same r²SCAN+rVV10 modes of our DFT code, at constant volume.", "known_error": "They weren't checked against measurements. They leave out anharmonicity, expansion, the glass transition and the configurational entropy.", "heat_capacity_j_per_g_k": {"100 K": 0.178, "150 K": 0.259, "200 K": 0.32, "250 K": 0.365, "300 K": 0.397, "400 K": 0.437, "500 K": 0.46, "600 K": 0.473}, "vibrational_entropy_at_300_k_j_per_k_and_mole_of_atoms": 21.7, "zero_point_energy_mev_per_atom": 62.8}, "vibrations": {"method": "Our sums over the same harmonic r²SCAN+rVV10 modes and Allen–Feldman diffusivities of our DFT code, with the cells pooled. A participation ratio is 1 where all atoms share a mode's energy equally.", "known_error": "They weren't checked against measurements. In four cells of various glasses, VASP's wavenumbers agreed within about 5 cm⁻¹ (root mean square). So small a cell describes the lowest band poorly, and overstates a localised mode's participation ratio.", "columns": ["per cent of the modes", "their mean diffusivity in mm²/s", "per cent of the conductivity at 300 K", "their mean participation ratio at Γ", "per cent of the infrared intensity at Γ, by the Born charges of every cell"], "by_wavenumber_per_cm": {"0 to 50": [1.8, 0.852, 6.1, 0.17, 0.2], "50 to 100": [9.2, 0.467, 17.2, 0.28, 1.5], "100 to 150": [12.1, 0.413, 19.7, 0.32, 2.4], "150 to 200": [9.9, 0.39, 14.7, 0.37, 4.0], "200 to 250": [8.9, 0.285, 9.4, 0.38, 5.6], "250 to 300": [7.4, 0.212, 5.5, 0.37, 7.6], "300 to 350": [6.6, 0.201, 4.4, 0.29, 10.8], "350 to 400": [6.4, 0.23, 4.6, 0.25, 14.1], "400 to 450": [6.1, 0.258, 4.5, 0.25, 15.7], "450 to 500": [6.2, 0.273, 4.5, 0.25, 12.3], "500 to 550": [6.1, 0.239, 3.6, 0.24, 8.7], "550 to 600": [6.2, 0.212, 2.9, 0.24, 5.7], "600 to 650": [5.3, 0.158, 1.7, 0.17, 4.5], "650 to 700": [4.3, 0.117, 0.9, 0.12, 3.8], "700 to 750": [2.3, 0.065, 0.2, 0.06, 1.9], "750 to 800": [1.2, 0.032, 0.1, 0.04, 1.0], "800 to 850": [0.1, 0.006, 0.0, 0.02, 0.1]}}, "dielectric_response": {"method": "Perturbation theory in r²SCAN+rVV10 by our DFT code, on a shifted 2×2×2 mesh, with the ions' part from the harmonic modes at Γ. One soft mode can dominate that part in a cell, so these are medians over every cell.", "known_error": "These weren't themselves checked against measurements. In 356 oxide cells both constants were a median 2% above those of a method in VASP, whose static constant erred by about 25% against measured oxides. That one was 1.6 to 1.8 times too high for five of nine films with much La or Zr, and only 0.4 to 0.6 of the four highest measured constants, those of Nb₂O₅, SrTa₂O₆, LaLuO₃ and a bismuth borate.", "electronic_dielectric_constant": 4.3, "static_dielectric_constant": 15.4, "mean_born_charges_e": {"Ga": 2.96, "In": 3.25, "O": -2.11, "Sn": 3.96, "Zn": 2.16}}, "notes_on_the_results": {"remarks": ["1 of the 6 melts showed Bragg peaks at first, and ended amorphous only when cooled again, faster."]}, "run_times": ["r²SCAN+rVV10 relaxation, perturbation theory with a field and Allen–Feldman sums in our DFT code, 6 runs (99 to 101 atoms): 483 to 887 s each on 16 vCPUs (AMD EPYC)."]}